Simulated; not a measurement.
{"formula": "YGaAl", "space_group": "Pnma", "property": "Bader charges", "method": {"name": "r²SCAN, with Bader's analysis of the density", "program": "our DFT code", "known_error": "In our tests on over 100 crystals, our DFT code's and VASP's mean charges of an element differed by 0.01 e in the median, and by about 0.3 e at most, in perchlorates, where our DFT code's match a calculation with all the electrons."}, "notes": ["A Bader charge is not an oxidation state: in a salt it's usually smaller, and in an alloy it also counts how the atoms share the space.", "Our own script averages the atoms' charges, and gives any maximum of the density on a bond between two like atoms of a non-metal or metalloid to those atoms.", "Electrons between the atoms, as in an electride, count as an atom's unless the density has a maximum there."], "caution": "The crystal's structure or ground state is in some doubt; see the notes after the results.", "values": {"mean_charges_e": {"Y": 1.5, "Ga": -1.92, "Al": 0.42}, "mean_basin_volumes_Å3": {"Y": 16.8, "Ga": 28.0, "Al": 16.6}}, "structure": {"cell": {"a": 7.03, "b": 4.231, "c": 8.26}, "sites": [["Y", "4c", 0.0098, 0.25, 0.1855], ["Ga", "4c", 0.2849, 0.25, 0.8982], ["Al", "4c", 0.1693, 0.25, 0.5737]], "relaxed_in": "r²SCAN", "starting_structure": "a calculated one from the Alexandria database"}, "ground_state": {"method": "r²SCAN", "program": "our DFT code", "energy_above_hull_meV_per_atom": 28, "magnetic_order": "none"}, "notes_on_the_results": {"notes": ["The remaining notes are on the crystal's structure and ground state.", "Another structure of this formula, one built by analogy with a form of TmGaAl, in space group P-6m2, lies 8 meV per atom below the crystal."]}, "run_times": {"this_property": ["Our DFT code, r²SCAN single point with Bader charges (12 atoms, 360 k-points): 11 s on 16 vCPUs (Intel Xeon)."]}}